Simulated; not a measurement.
{"formula": "Tl3MgHg2F9", "space_group": "P-3m1", "property": "relaxed structure and formation energy", "method": {"name": "r²SCAN", "program": "our DFT code", "known_error": "On oxides and halides in our tests, it missed measured formation enthalpies by 0.07 eV per atom and volumes by 1% on average. Its competing phases and elements may have used any of our builds. Put on one zero, their energies agreed within 0.13 meV per atom in nine of ten, but about one magnetic run in fifty ended in another state."}, "notes": ["A learned potential took the relaxation's first steps, and DFT finished it. No distortion of lower symmetry was looked for, except any that an order of spins or orbitals brings, so the crystal may be unstable against one.", "The values with spin–orbit coupling rest on a further run, with no atom moved. All the others leave it out. In our tests on six compounds, our DFT code and VASP differed by 0.01 eV per atom on average in the coupling's effect on the formation energy.", "The hull is built from a list of measured and predicted phases of these elements, in the same method. Most of those were relaxed by a learned potential and then loosely by DFT, which in a few left the potential's cell as it was.", "Without spin–orbit coupling, which lowers free atoms of Tl, Pb, Bi and Po, the cohesive energy is too high.", "A label such as Tl1 counts that element's sites, in the structure's order.", "The formation energy is relative to hcp Tl, hcp Mg, solid Hg and F₂ molecules.", "Our list of phases has no other structure of this formula, so none was compared.", "Without spin–orbit coupling, the gap in r²SCAN of a halide of Tl or Pb is typically about 10% too narrow.", "With spin–orbit coupling a gap in r²SCAN is usually too narrow, so it needn't be nearer the real one than the gap without."], "structure": {"cell": {"a": 6.181, "c": 7.483}, "sites": [["Tl", "1a", 0, 0, 0], ["Tl", "2d", "1/3", "2/3", 0.3151], ["Mg", "1b", 0, 0, 0.5], ["Hg", "2d", "1/3", "2/3", 0.8072], ["F", "3e", 0.5, 0, 0], ["F", "6i", 0.1508, 0.8492, 0.6539]], "relaxed_in": "r²SCAN", "before_relaxation": {"source": "a calculated one from the Alexandria database", "space_group": "P-3m1", "cell": {"a": 6.288, "c": 7.637}, "sites": [["Tl", "1a", 0, 0, 0], ["Tl", "2d", "1/3", "2/3", 0.3155], ["Mg", "1b", 0, 0, 0.5], ["Hg", "2d", "1/3", "2/3", 0.8082], ["F", "3e", 0.5, 0, 0], ["F", "6i", 0.1512, 0.8488, 0.6533]]}}, "values": {"formation_energy_eV_per_atom": -2.172, "energy_above_hull_meV_per_atom": 27, "cohesive_energy_eV_per_atom": 3.29, "band_gap_eV": 3.44, "gap_is_direct": true, "least_direct_gap_eV": 3.44, "density_g_per_cm3": 8.11, "volume_Å3_per_atom": 16.51, "magnetic_order": "none", "formation_energy_with_spin_orbit_eV_per_atom": -2.124, "band_gap_with_spin_orbit_eV": 3.3, "least_direct_gap_with_spin_orbit_eV": 3.3, "dimensions_of_bonding": 3, "is_polar": false, "nearest_neighbours_Å": {"Mg–F": 1.98, "Hg–F": 2.27, "Tl–F": 2.96}, "neighbours": {"Tl1": "12 F (6 at 3.05 and 6 at 3.09 Å) [TlF₁₂ cuboctahedron]", "Tl2": "12 F (3 at 2.96, 6 at 3.10 and 3 at 3.20 Å) [TlF₁₂ cuboctahedron]", "Mg": "6 F at 1.98 Å [MgF₆ octahedron]", "Hg": "6 F (3 at 2.27 and 3 at 2.29 Å) [HgF₆ octahedron, angles 85 to 97°]", "F1": "2 Hg at 2.29 Å (180° apart) and 4 Tl (2 at 2.96 and 2 at 3.09 Å)", "F2": "1 Mg at 1.98 Å, 1 Hg at 2.27 Å and 4 Tl (1 at 3.05, 2 at 3.10 and 1 at 3.20 Å)"}, "shortest_distances_of_other_pairs_Å": {"Tl–Hg": 3.68, "Tl–Mg": 3.74}, "lowest_mixture_of_other_formulas": [{"formula": "Tl3F5", "space_group": "Pnma", "share_of_atoms": 0.533, "formation_energy_eV_per_atom": -2.007, "structure_is_from": "Alexandria"}, {"formula": "HgF", "space_group": "I4/mmm", "share_of_atoms": 0.267, "formation_energy_eV_per_atom": -1.358, "structure_is_from": "the Materials Project"}, {"formula": "MgF2", "space_group": "P4_2/mnm", "share_of_atoms": 0.2, "formation_energy_eV_per_atom": -3.835, "structure_is_from": "the Materials Project"}], "energy_above_that_mixture_meV_per_atom": 27}, "notes_on_the_results": {"notes": ["Through its 12 F, Tl1 shares faces with 6 Tl, 2 Mg and 6 Hg, and corners with 12 Tl. Through its 12 F, Tl2 shares faces with 6 Tl, 3 Mg and 5 Hg, and corners with 12 Tl. Through its 6 F, Mg shares faces with 8 Tl, and corners with 6 Hg. Through its 6 F, Hg shares faces with 8 Tl, and corners with 3 Mg and 3 Hg (Hg–F–Hg 180°).", "No moments survive from a start with parallel spins.", "The band gap is direct, at A. The valence bands are as high at M, to within 0.01 eV."]}, "run_times": {"relaxation_and_ground_state": ["The learned potential PET-MAD, first guess at the structure, which DFT may not use (15 atoms): 10 s on 4 vCPUs (AMD EPYC).", "Our DFT code, r²SCAN single point, 2 runs (15 atoms, 36 k-points): 10 s and 13 s (spin-polarised) on 4 vCPUs (Intel Xeon).", "Our DFT code, r²SCAN relaxation (15 atoms, 36 k-points, 6 steps): 16 s on 4 vCPUs (Intel Xeon).", "Our DFT code, r²SCAN relaxation (15 atoms, 144 k-points, 2 steps): 20 s on 16 vCPUs (Intel Xeon).", "Our DFT code, r²SCAN single point with band energies, 2 runs (15 atoms, 36 k-points): 10 s (bands at 10 k-points) and 16 s (bands at 38 k-points) on 4 vCPUs (Intel Xeon).", "Our DFT code, r²SCAN+SOC single point with band energies, 2 runs (15 atoms, 36 k-points): 9 s (with a search for the band edges over many further k-points) and 13 s (bands at 8 k-points) on 16 vCPUs.", "Together these used 16 vCPU-minutes."]}}